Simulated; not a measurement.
{"material": "amorphous SiO₂/largely crystalline HfO₂ with an oxide layer of 75% Tm and 25% In", "family": "dipole layers between amorphous silica and largely crystalline hafnia", "design": {"dopant": "Tm", "codopant": "In", "share": 25}, "added_cations_1e14_per_cm2": {"In": 1.81, "Tm": 5.44}, "method": "Learned potentials made this structure. NEP89 quenched the two films, and PET-MAD relaxed them, and then, with every mass set to 25 u, melted the middle of the stack at 5000 K, held it at 3200 K for 4.5 ps, cooled it to 1400 K in 9 ps and then to 100 K, and relaxed it. r²SCAN in our DFT code at 500 eV (PAW, Γ point, dipole correction) then relaxed it for up to 12 steps, towards 0.12 eV/Å. Atoms tagged 0 stayed where the potentials put them, and those tagged 2 moved as one body. The undoped stacks' and crystalline oxides' values were calculated beforehand in our DFT code, with the same PAW files. A threshold shift is the vacuum step of a blank, which is the same stack with a layer of HfO₂, less this stack's. The learned potential is poor for open 4f shells, so it melted Lu in place of Tm, and only the DFT relaxation tells the two apart. There Tm is trivalent, with its 4f electrons held in the core, so their levels are left out of the gap.", "check_against_measurements": "This method missed its check: for six elements, differences between mean shifts were 0.32 V off, where 0.25 was allowed and predicting no change gives 0.44. That supports a large change's direction, and not its size. The other quantities are unchecked. No measured shift was compared for In. No measured shift was compared for Tm.", "limits": "There is no silicon channel, gate metal or fixed charge, and the layer was put at the interface by hand. The potentials have no explicit long-range electrostatics. PET-MAD's energies favour large dipoles more than r²SCAN's do, so it probably exaggerates differences between layers. The slab's free faces can set its gap. The melt's height is fixed by an assumed volume for each oxide, which the added thickness mostly repeats.", "note": "This is one small glass. Its step scatters from glass to glass by 0.6 to 1.2 V, depending on the layer, so only the mean of many is a prediction. A state's shares are as our DFT code divides it among the atoms, and another division would give other shares.", "caution": "Some of these results are doubtful; see the notes after them.", "zero_of_the_shifts": "The blank only adds HfO₂ to HfO₂, which should shift nothing, yet its vacuum step lies 0.26 ± 0.05 V from that of the stack with no layer, for an unknown cause. So the zero of these shifts is unsure by about that much, and those from the blank were mostly more negative than the measured ones. This layer's mean shift is negative from the blank and positive from the stack with no layer, so the calculation doesn't show which way it moves a threshold.", "threshold_shift_of_all_cells_V": {"mean": -0.171, "standard_error": 0.075, "cells": 128, "mean_from_the_stack_with_no_layer": 0.094}, "r2SCAN": {"vacuum_step_hafnia_less_silica_eV": -0.737, "slab_gap_eV": 3.508, "highest_filled_state_shares": {"Si": 0.0, "O": 0.95, "Hf": 0.04, "In": 0.0, "Tm": 0.01}, "lowest_empty_state_shares": {"Si": 0.04, "O": 0.56, "Hf": 0.08, "In": 0.28, "Tm": 0.03}, "threshold_shift_V": -0.667, "largest_force_left_eV_per_angstrom": 0.054, "dopants": {"In": {"effective_coordination_number": 4.47, "oxygen_bond_angstrom": 2.131, "share_of_its_oxygens_on_Si": 0.38, "share_of_its_oxygens_on_Hf": 0.62}, "Tm": {"effective_coordination_number": 5.8, "oxygen_bond_angstrom": 2.231, "share_of_its_oxygens_on_Si": 0.15, "share_of_its_oxygens_on_Hf": 0.93}}, "Si_O_Si_bridges": 44, "oxygens_on_one_Si": 8, "O_O_bonds": 0}, "structure_from_the_learned_potentials": {"cell_angstrom": [10.5, 10.5, 29.0], "elements": "Si O Si O O Si Si O Si O O O O Si O Si O O O O Si O Si O O Si Si Si O O O O Si O O Si O O O Si O O O Si O Si O O O O O O O Si Si O O O O O O O Si Si Si O Si O O Si O O O Hf O O O Hf Hf O Hf O O O O O O O O O O Hf O O O Hf O O O Hf O O O O O Hf O O O Hf O Hf O Hf Hf O Hf O O O O O Hf Hf O Hf Hf O O O Hf O Hf Hf O O Hf O O O Hf O Hf Hf In In Tm O O O O O O O Tm O Tm O Tm Tm O O O Tm", "tags": "00001100011011111111101000011110101011010100110101001100111000000000110012211121221212212221111111212211222122122122121112221111221221122122211111111111111111111111", "positions_angstrom": [[4.75, 7.036, 8.577], [2.42, 5.132, 5.831], [0.911, 1.338, 6.096], [9.968, 1.146, 5.327], [9.683, 0.388, 16.419], [7.356, 5.694, 9.281], [4.015, 5.354, 6.208], [6.361, 6.863, 8.787], [9.177, 10.267, 5.76], [10.011, 7.712, 9.387], [7.06, 1.247, 9.703], [8.077, 5.046, 7.929], [10.497, 6.475, 11.774], [4.18, 0.807, 10.965], [6.49, 4.61, 10.164], [9.767, 10.422, 11.313], [3.122, 4.34, 10.102], [9.197, 8.871, 11.451], [4.514, 0.953, 9.386], [1.901, 8.804, 9.62], [1.808, 4.774, 9.26], [4.184, 5.686, 7.817], [3.019, 8.423, 10.764], [8.884, 2.545, 8.041], [4.571, 6.675, 5.42], [6.017, 2.934, 6.183], [1.333, 4.062, 6.424], [7.033, 1.406, 11.311], [2.476, 7.656, 12.029], [6.798, 5.402, 12.831], [3.546, 9.886, 11.264], [9.097, 10.41, 7.4], [0.419, 4.898, 11.778], [2.568, 8.235, 5.439], [3.15, 2.005, 11.479], [8.727, 3.839, 7.068], [0.63, 0.143, 12.073], [8.439, 0.841, 12.005], [7.56, 3.459, 5.979], [9.468, 7.368, 10.853], [10.188, 4.301, 6.431], [1.33, 9.847, 15.062], [1.618, 2.688, 5.59], [0.97, 7.788, 8.792], [1.7, 6.334, 8.907], [0.276, 9.668, 16.297], [4.386, 8.223, 7.516], [0.64, 4.364, 15.53], [6.209, 0.022, 7.435], [9.782, 0.584, 9.811], [0.701, 8.116, 7.257], [10.209, 9.089, 5.239], [0.548, 4.403, 10.236], [3.241, 3.66, 11.551], [6.171, 10.5, 5.805], [0.667, 1.459, 7.695], [8.258, 6.372, 10.457], [4.713, 3.989, 12.104], [4.153, 7.504, 10.003], [5.818, 1.536, 5.344], [7.659, 10.104, 5.229], [1.819, 3.884, 7.946], [4.148, 8.184, 5.894], [5.887, 1.155, 8.545], [1.2, 8.951, 5.953], [4.926, 4.071, 5.791], [9.696, 1.158, 8.286], [5.078, 9.391, 5.304], [9.802, 4.099, 12.573], [6.275, 4.373, 11.766], [1.77, 10.483, 5.965], [5.759, 2.565, 7.754], [6.484, 2.429, 17.775], [4.308, 2.5, 23.346], [0.308, 9.504, 21.758], [9.117, 2.892, 17.807], [6.82, 5.865, 17.878], [5.9, 9.636, 19.6], [6.974, 7.75, 22.244], [3.386, 4.174, 16.403], [4.31, 5.999, 23.345], [3.165, 0.751, 23.768], [10.488, 1.84, 14.092], [5.607, 7.749, 23.716], [1.119, 9.795, 17.746], [0.31, 6.002, 21.758], [5.558, 9.503, 21.76], [1.288, 5.703, 17.835], [0.355, 4.25, 23.713], [8.084, 2.5, 21.955], [8.086, 6.001, 21.953], [2.738, 4.371, 18.303], [8.874, 9.24, 18.665], [6.424, 9.636, 17.673], [9.549, 0.978, 19.626], [5.815, 5.899, 19.58], [4.032, 9.418, 14.304], [1.523, 0.667, 20.123], [8.414, 4.251, 23.766], [2.485, 4.642, 14.718], [5.555, 2.502, 21.759], [3.166, 7.751, 23.767], [9.985, 8.249, 16.148], [3.886, 2.749, 18.707], [0.305, 2.499, 21.755], [9.56, 2.499, 23.342], [3.164, 4.251, 23.771], [6.095, 4.199, 15.678], [5.606, 4.249, 23.715], [9.562, 9.5, 23.346], [6.191, 0.962, 15.067], [9.559, 5.999, 23.343], [0.358, 0.752, 23.715], [7.642, 4.179, 16.919], [1.723, 4.251, 22.242], [2.836, 9.501, 21.956], [5.391, 9.832, 15.679], [5.558, 6.0, 21.758], [9.517, 6.612, 18.188], [6.53, 7.746, 20.05], [4.008, 5.725, 18.988], [8.416, 0.752, 23.77], [4.31, 9.501, 23.345], [6.973, 0.751, 22.244], [6.485, 4.099, 20.1], [0.117, 9.638, 19.604], [0.21, 5.966, 19.606], [8.511, 3.112, 15.29], [2.833, 2.501, 21.957], [2.837, 6.0, 21.956], [5.571, 2.314, 19.584], [5.606, 0.752, 23.717], [1.722, 0.75, 22.241], [0.006, 6.217, 16.304], [4.059, 0.526, 16.691], [8.085, 9.501, 21.962], [1.725, 7.75, 22.242], [6.938, 0.763, 20.049], [8.416, 7.748, 23.77], [0.357, 7.752, 23.714], [6.972, 4.25, 22.242], [9.502, 4.398, 19.931], [8.879, 2.651, 13.473], [10.477, 2.739, 19.605], [1.795, 0.866, 13.68], [2.778, 7.884, 14.041], [7.93, 7.776, 17.266], [1.966, 4.4, 12.428], [1.479, 6.571, 14.9], [1.594, 4.275, 20.081], [1.317, 2.583, 17.974], [7.152, 2.919, 11.981], [4.413, 0.381, 19.567], [1.047, 7.82, 20.09], [4.841, 2.411, 15.935], [2.927, 2.519, 14.397], [10.466, 2.469, 16.204], [6.455, 8.003, 15.559], [2.714, 0.848, 18.335], [6.045, 6.078, 14.684], [3.966, 6.029, 14.309], [5.593, 0.87, 11.793], [8.558, 5.771, 15.922], [8.198, 0.774, 17.996]]}, "structure_after_r2SCAN": {"cell_angstrom": [10.5, 10.5, 29.0], "elements": "Si O Si O O Si Si O Si O O O O Si O Si O O O O Si O Si O O Si Si Si O O O O Si O O Si O O O Si O O O Si O Si O O O O O O O Si Si O O O O O O O Si Si Si O Si O O Si O O O Hf O O O Hf Hf O Hf O O O O O O O O O O Hf O O O Hf O O O Hf O O O O O Hf O O O Hf O Hf O Hf Hf O Hf O O O O O Hf Hf O Hf Hf O O O Hf O Hf Hf O O Hf O O O Hf O Hf Hf In In Tm O O O O O O O Tm O Tm O Tm Tm O O O Tm", "tags": "00001100011011111111101000011110101011010100110101001100111000000000110012211121221212212221111111212211222122122122121112221111221221122122211111111111111111111111", "positions_angstrom": [[4.75, 7.036, 8.577], [2.42, 5.132, 5.831], [0.911, 1.338, 6.096], [9.968, 1.146, 5.327], [9.127, 0.096, 16.327], [7.325, 5.666, 9.272], [4.015, 5.354, 6.208], [6.361, 6.863, 8.787], [9.177, 10.267, 5.76], [10.016, 7.666, 9.392], [7.056, 1.238, 9.684], [8.077, 5.046, 7.929], [10.436, 6.439, 11.784], [4.126, 0.769, 10.925], [6.425, 4.58, 10.116], [9.71, 10.36, 11.288], [3.078, 4.362, 10.104], [9.095, 8.826, 11.405], [4.506, 0.908, 9.351], [1.905, 8.822, 9.579], [1.786, 4.793, 9.245], [4.184, 5.686, 7.817], [2.987, 8.392, 10.743], [8.884, 2.545, 8.041], [4.571, 6.675, 5.42], [6.017, 2.934, 6.183], [1.333, 4.062, 6.424], [6.976, 1.376, 11.285], [2.379, 7.567, 11.938], [6.632, 5.401, 12.766], [3.543, 9.833, 11.244], [9.097, 10.41, 7.4], [0.347, 4.857, 11.721], [2.568, 8.235, 5.439], [3.099, 1.972, 11.369], [8.727, 3.839, 7.068], [0.575, 0.016, 12.047], [8.371, 0.79, 11.973], [7.56, 3.459, 5.979], [9.426, 7.326, 10.841], [10.188, 4.301, 6.431], [0.762, 9.482, 15.031], [1.618, 2.688, 5.59], [0.97, 7.788, 8.792], [1.715, 6.345, 8.87], [-0.307, 9.353, 16.24], [4.386, 8.223, 7.516], [0.169, 4.085, 15.471], [6.209, 0.022, 7.435], [9.753, 0.577, 9.806], [0.701, 8.116, 7.257], [10.209, 9.089, 5.239], [0.481, 4.434, 10.16], [3.165, 3.604, 11.517], [6.171, 10.5, 5.805], [0.667, 1.459, 7.695], [8.236, 6.314, 10.446], [4.642, 3.913, 12.07], [4.14, 7.481, 9.997], [5.818, 1.536, 5.344], [7.659, 10.104, 5.229], [1.819, 3.884, 7.946], [4.148, 8.184, 5.894], [5.887, 1.155, 8.545], [1.2, 8.951, 5.953], [4.926, 4.071, 5.791], [9.696, 1.158, 8.286], [5.078, 9.391, 5.304], [9.742, 4.03, 12.491], [6.188, 4.329, 11.714], [1.77, 10.483, 5.965], [5.759, 2.565, 7.754], [5.912, 2.178, 17.709], [3.636, 2.187, 23.265], [-0.364, 9.191, 21.677], [8.547, 2.592, 17.677], [6.21, 5.522, 17.749], [5.285, 9.332, 19.53], [6.302, 7.437, 22.162], [2.904, 3.982, 16.411], [3.639, 5.686, 23.264], [2.493, 0.438, 23.687], [10.327, 1.618, 14.067], [4.935, 7.435, 23.635], [0.514, 9.487, 17.699], [-0.362, 5.689, 21.677], [4.886, 9.19, 21.678], [0.712, 5.439, 17.763], [-0.317, 3.937, 23.632], [7.412, 2.187, 21.874], [7.414, 5.687, 21.872], [2.159, 4.116, 18.276], [8.251, 8.93, 18.566], [5.791, 9.365, 17.601], [8.916, 0.678, 19.488], [5.237, 5.591, 19.48], [3.313, 9.426, 14.18], [0.868, 0.368, 20.054], [7.742, 3.937, 23.685], [2.043, 4.405, 14.708], [4.884, 2.188, 21.678], [2.494, 7.438, 23.686], [9.386, 7.942, 16.099], [3.301, 2.467, 18.636], [-0.367, 2.186, 21.674], [8.888, 2.186, 23.261], [2.492, 3.938, 23.69], [5.624, 3.88, 15.501], [4.934, 3.936, 23.634], [8.891, 9.186, 23.265], [5.668, 0.661, 15.157], [8.887, 5.686, 23.262], [-0.314, 0.438, 23.634], [7.133, 3.89, 16.762], [1.051, 3.937, 22.161], [2.164, 9.188, 21.875], [4.77, 9.588, 15.643], [4.887, 5.687, 21.677], [8.884, 6.221, 18.061], [5.93, 7.432, 19.951], [3.409, 5.477, 18.964], [7.745, 0.439, 23.689], [3.638, 9.187, 23.264], [6.301, 0.437, 22.163], [5.866, 3.798, 20.036], [-0.528, 9.34, 19.53], [-0.422, 5.651, 19.514], [8.133, 2.866, 15.109], [2.162, 2.188, 21.876], [2.165, 5.686, 21.875], [4.987, 2.026, 19.507], [4.934, 0.439, 23.636], [1.051, 0.436, 22.16], [-0.552, 5.921, 16.195], [3.408, 0.27, 16.609], [7.413, 9.188, 21.881], [1.053, 7.437, 22.16], [6.323, 0.455, 19.958], [7.744, 7.434, 23.688], [-0.315, 7.438, 23.633], [6.3, 3.937, 22.16], [8.878, 4.073, 19.85], [8.828, 2.549, 13.361], [9.857, 2.425, 19.53], [1.67, 0.481, 13.82], [2.256, 7.658, 13.981], [7.336, 7.464, 17.188], [1.858, 4.3, 12.369], [0.951, 6.315, 14.805], [0.964, 3.985, 20.004], [0.76, 2.301, 17.929], [7.092, 2.893, 11.926], [3.81, 0.079, 19.49], [0.376, 7.507, 20.005], [4.303, 2.192, 15.94], [2.628, 2.343, 14.359], [9.994, 2.152, 16.167], [5.824, 7.771, 15.481], [2.11, 0.561, 18.301], [5.621, 5.832, 14.593], [3.484, 5.849, 14.308], [5.541, 0.845, 11.759], [7.966, 5.527, 15.767], [7.566, 0.484, 17.856]]}, "notes_on_the_results": {"known_limit": "Where our DFT code holds a lanthanide's 4f shell in the core, it uses pslibrary's PAW files with an added f projector. That projector was set by agreement with VASP, so a repeat in VASP isn't wholly independent. "}, "run_times": ["melt and quench of 2 cells with the learned potential PET-MAD, 64 runs (164 atoms): 2,062 to 6,628 s each on 4 vCPUs (AMD EPYC, Intel Xeon).", "r²SCAN relaxation in our DFT code, 128 runs (164 atoms): 166 to 1,168 s each on 16 vCPUs (AMD EPYC, Intel Xeon).", "HSE06 single point in our DFT code, 4 runs (164 atoms): 522 to 1,091 s each on 16 vCPUs (AMD EPYC, Intel Xeon)."]}